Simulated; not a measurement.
{"formula": "Ca2Ge7O16", "space_group": "P-4b2", "property": "lattice thermal conductivity", "of": {"temperature_K": 600}, "method": {"name": "the phonons' Boltzmann equation with three-phonon, four-phonon and isotope scattering, and wave-like tunnelling between branches, on forces from r²SCAN", "program": "The DFT code, phono3py 4.13 and FourPhonon 1.3, with our own scripts for the force constants", "known_error": "In our test of r²SCAN near 300 K on 44 crystals that are bonded in three dimensions, it lay typically 13% above single crystals' measured values and 50% above polycrystals', and one in ten was off by a factor of 2."}, "notes": ["The conductivity is a mean over directions, for the perfect lattice as it is at 0 K, whether or not that survives to this temperature.", "The force constants were fitted to the forces in 36 randomly displaced supercells, with Born charges found by perturbation theory with r²SCAN.", "The strongest bonds set the cubic forces' share, which says little of a loosely held atom.", "The carriers' medians are weighted by the heat that each mode carries, and that of the free path needn't be the product of the other two. These medians follow whichever modes still carry the heat, so more scattering can raise them.", "Branches are counted from the lowest at each wavevector.", "The phonons' mesh has 81 wavevectors, and a listed mode's share of the heat is that of all its equivalent wavevectors together. The modes nearest Γ also stand for the longer waves that the mesh misses, so their shares, and those of the lowest frequencies, depend on the mesh. The four-phonon rates are sampled at random, so the lifetime and share of a mode that is scattered mostly that way can be far off.", "Tunnelling between branches is in the conductivity, and is left out of the shares of the heat and of the medians.", "The grains' walls are taken to scatter every phonon. The values by axis within one grain have the bulk crystal's tunnelling.", "An element's sites are numbered in the order in which the structure lists them.", "Wavevectors q are in the reciprocal axes of the conventional cell.", "The remaining notes are on the crystal's structure and ground state.", "The gap in r²SCAN is typically 20 to 30% too narrow, by our tests."], "values": {"conductivity_W_per_m_K": 1.7, "conductivity_by_axis_W_per_m_K": {"a": 1.3, "b": 1.3, "c": 2.4}, "isotopically_pure_conductivity_W_per_m_K": 1.7, "conductivity_in_100_nm_grains_W_per_m_K": 1.6, "conductivity_by_axis_within_one_100_nm_grain_W_per_m_K": {"a": 1.2, "b": 1.2, "c": 2.3}, "frequency_below_which_heat_is_carried_in_100_nm_grains_cm-1": {"50%": 88, "90%": 332}, "percent_of_heat_by_the_lowest_three_branches_in_100_nm_grains": 32, "lattice_thermal_diffusivity_mm2_per_s": 0.54, "isochoric_heat_capacity_MJ_per_m3_K": 3.11, "heat_carriers": {"median_free_path_nm": 3.6, "median_speed_km_per_s": 2.0, "median_lifetime_ps": 1.7, "percent_of_heat_capacity_that_carries_half_the_heat": 1.7}, "frequency_below_which_heat_is_carried_cm-1": {"50%": 85, "90%": 319}, "percent_of_heat_by_frequency_cm-1": {"0 to 50": 24, "50 to 100": 34, "100 to 150": 15, "150 to 200": 7, "200 to 250": 5, "250 to 300": 4, "300 to 350": 3, "350 to 400": 2, "400 to 450": 1, "450 to 500": 1, "over 500": 5}, "percent_of_heat_by_branch": {"1": 15, "2": 13, "3": 6, "4": 5, "5": 8, "6": 4, "7 to 150": 48}, "modes_that_carry_the_most_heat": [{"branch": 2, "at": "q = (1/3, 0, 0)", "equivalent_wavevectors": 4, "frequency_cm-1": 31, "speed_km_per_s": 2.9, "lifetime_ps": 5.9, "percent_of_heat": 4.4}, {"branch": 2, "at": "q = (0, 0, 1/9)", "equivalent_wavevectors": 2, "frequency_cm-1": 25, "speed_km_per_s": 3.2, "lifetime_ps": 13, "percent_of_heat": 3.9}, {"branch": 1, "at": "q = (0, 0, 1/9)", "equivalent_wavevectors": 2, "frequency_cm-1": 25, "speed_km_per_s": 3.2, "lifetime_ps": 13, "percent_of_heat": 3.9}, {"branch": 1, "at": "q = (1/3, 1/3, 1/9)", "equivalent_wavevectors": 8, "frequency_cm-1": 39, "speed_km_per_s": 3.4, "lifetime_ps": 2.7, "percent_of_heat": 3.7}, {"branch": 5, "at": "q = (1/3, 0, 1/9)", "equivalent_wavevectors": 8, "frequency_cm-1": 71, "speed_km_per_s": 3.3, "lifetime_ps": 2.3, "percent_of_heat": 3.4}, {"branch": 1, "at": "q = (1/3, 0, 1/9)", "equivalent_wavevectors": 8, "frequency_cm-1": 37, "speed_km_per_s": 2.3, "lifetime_ps": 4.0, "percent_of_heat": 2.9}, {"branch": 3, "at": "q = (1/3, 1/3, 1/9)", "equivalent_wavevectors": 8, "frequency_cm-1": 53, "speed_km_per_s": 2.5, "lifetime_ps": 3.5, "percent_of_heat": 2.8}, {"branch": 4, "at": "q = (0, 0, 1/9)", "equivalent_wavevectors": 2, "frequency_cm-1": 58, "speed_km_per_s": 5.3, "lifetime_ps": 3.2, "percent_of_heat": 2.8}], "heat_capacity_weighted_anharmonic_linewidth_percent_of_frequency": 3.4, "cubic_forces_at_classical_thermal_displacements_percent_of_harmonic": 19, "four_phonon_percent_of_heat_carrying_phonons_scattering": 23, "tunnelling_percent_of_conductivity": 50}, "structure": {"cell": {"a": 11.372, "c": 4.651}, "sites": [["Ca", "4g", 0.1648, 0.6648, 0], ["Ge", "2d", 0, 0.5, 0.5], ["Ge", "4g", 0.3664, 0.8664, 0], ["Ge", "8i", 0.0666, 0.1875, 0.4904], ["O", "8i", 0.001, 0.3833, 0.2519], ["O", "8i", 0.0279, 0.2806, 0.7759], ["O", "8i", 0.0678, 0.8598, 0.3387], ["O", "8i", 0.1698, 0.2343, 0.2311]], "relaxed_in": "r²SCAN", "starting_structure": "a measured one from the Crystallography Open Database"}, "ground_state": {"method": "r²SCAN", "program": "dft", "energy_above_hull_meV_per_atom": 2, "magnetic_order": "none"}, "notes_on_the_results": {"notes": ["The conductivity would be 23% higher without four-phonon scattering, and 1% lower in the relaxation-time approximation.", "Our own correction for the longest sound waves, which phono3py's mesh samples poorly, gives 6% of the conductivity.", "Tunnelling isn't calculated again for the mean values without four-phonon scattering, with one isotope of each element and in grains, but is held at 0.83 W/(m K).", "By the fitted force constants, the lowest optical mode at Γ is 44 cm⁻¹, moving the atoms mostly perpendicular to c, with 42% of its kinetic energy on Ge (25% on Ge3 and 15% on Ge2), 30% on O (16% on O3) and 28% on Ca; and the lowest mode of the waves that double the cell, at M, is 30 cm⁻¹, with 50% of its kinetic energy on Ge (28% on Ge3 and 14% on Ge2), 29% on O and 21% on Ca. Under 40 cm⁻¹ the fit can be off by tens of cm⁻¹, and can hide a weak instability.", "A separate calculation of its harmonic spectrum, by frozen waves, found no imaginary mode at its own wavevectors."]}, "run_times": {"this_property": ["Drawing of randomly displaced supercells: 5 s on 4 vCPUs (AMD EPYC).", "r²SCAN single point, 40 runs: from 10 s (150 atoms, 1 k-point) to 82 s (250 atoms, 4 k-points) on 16 vCPUs, summing to 21 min.", "r²SCAN DFPT permittivity and Born charges with their ground state (50 atoms, 16 k-points, further k-points of its own for the field's response): 66 s on 16 vCPUs (AMD EPYC).", "phono3py and FourPhonon, phonon Boltzmann transport with three-phonon scattering and randomly sampled four-phonon processes, after a fit of force constants to given forces (50 atoms, 81 three-phonon q-points): 10 min on 16 vCPUs (AMD EPYC).", "Together these used 8.4 vCPU-hours."]}}